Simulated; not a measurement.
{"material": "amorphous SiO₂/largely crystalline HfO₂ with an oxide layer of 75% Zr and 25% Gd", "family": "dipole layers between amorphous silica and largely crystalline hafnia", "design": {"dopant": "Gd", "codopant": "Zr", "share": 75}, "added_cations_1e14_per_cm2": {"Gd": 1.81, "Zr": 5.44}, "method": "Learned potentials made this structure. NEP89 quenched the two films, and PET-MAD relaxed them, and then, with every mass set to 25 u, melted the middle of the stack at 5000 K, held it at 3200 K for 4.5 ps, cooled it to 1400 K in 9 ps and then to 100 K, and relaxed it. r²SCAN in VASP at 420 eV (PAW, Γ point, dipole correction) then relaxed it for up to 12 steps, towards 0.12 eV/Å. Atoms tagged 0 stayed where the potentials put them, and those tagged 2 moved as one body. A threshold shift is the vacuum step of a blank, which is the same stack with a layer of HfO₂, less this stack's. The learned potential is poor for open 4f shells, so it melted Y in place of Gd, and only the DFT relaxation tells the two apart. There Gd is trivalent, with its 4f electrons held in the core, so their levels are left out of the gap. Our DFT code has no PAW file of Eu, Gd or Yb with 4f in the core, so VASP calculated these cells. The undoped ones are our DFT code's.", "check_against_measurements": "This method missed its check: for six elements, differences between mean shifts were 0.32 V off, where 0.25 was allowed and predicting no change gives 0.44. That supports a large change's direction, and not its size. The other quantities are unchecked. Measured with Gd alone, in other stacks: about −0.35 V from a cap of unknown dose, though +0.11 V without the gate's silicon overlayer (Caraveo-Frescas et al., Applied Physics Letters, 2012). No measured shift was compared for Zr.", "limits": "There is no silicon channel, gate metal or fixed charge, and the layer was put at the interface by hand. The potentials have no explicit long-range electrostatics. PET-MAD's energies favour large dipoles more than r²SCAN's do, so it probably exaggerates differences between layers. The slab's free faces can set its gap. The melt's height is fixed by an assumed volume for each oxide, which the added thickness mostly repeats.", "note": "This is one small glass. Its step scatters from glass to glass by 0.6 to 1.2 V, depending on the layer, so only the mean of many is a prediction. A state's shares are of its weight inside VASP's PAW spheres, and another division would give other shares.", "zero_of_the_shifts": "The blank only adds HfO₂ to HfO₂, which should shift nothing, yet its vacuum step lies 0.26 ± 0.05 V from that of the stack with no layer, for an unknown cause. So the zero of these shifts is unsure by about that much, and those from the blank were mostly more negative than the measured ones. This layer's mean shift is negative from the blank and positive from the stack with no layer, so the calculation doesn't show which way it moves a threshold.", "threshold_shift_of_all_cells_V": {"mean": -0.094, "standard_error": 0.072, "cells": 128, "mean_from_the_stack_with_no_layer": 0.171}, "r2SCAN": {"vacuum_step_hafnia_less_silica_eV": -1.171, "slab_gap_eV": 4.371, "highest_filled_state_shares": {"O": 0.94, "Si": 0.0, "Hf": 0.05, "Zr": 0.01, "Gd": 0.01}, "lowest_empty_state_shares": {"O": 0.13, "Si": 0.0, "Hf": 0.85, "Zr": 0.02, "Gd": 0.0}, "threshold_shift_V": -0.095, "largest_force_left_eV_per_angstrom": 0.158, "dopants": {"Gd": {"effective_coordination_number": 5.59, "oxygen_bond_angstrom": 2.286, "share_of_its_oxygens_on_Si": 0.25, "share_of_its_oxygens_on_Hf": 0.83}, "Zr": {"effective_coordination_number": 4.91, "oxygen_bond_angstrom": 2.056, "share_of_its_oxygens_on_Si": 0.28, "share_of_its_oxygens_on_Hf": 0.68}}, "Si_O_Si_bridges": 43, "oxygens_on_one_Si": 10, "O_O_bonds": 0}, "structure_from_the_learned_potentials": {"cell_angstrom": [10.5, 10.5, 29.0], "elements": "O O Si O O O O O O Si Si O Si Si Si O O O Si O O O Si O O O Si Si O O Si O O O Si O Si O O Si O O O O O Si O Si O Si Si O O Si Si Si O O O O O Si O O O O Si Si O O O O Hf O O Hf Hf O O Hf O O O Hf O O O O O O O O O Hf O O O Hf Hf O O Hf O Hf O O Hf O Hf O Hf O O O Hf O Hf Hf O O O O O Hf Hf O Hf Hf Hf Hf O O O O O O Hf O O O O Hf O O O O Zr O O O Zr O Zr O O O O Zr Gd O O O Gd Zr O Zr O", "tags": "01111011100000101111101111100001011011100010001001100011011011101101010121122121111122211211222211222111122221212111122222112112111111221122222211111111111111111111111", "positions_angstrom": [[4.499, 5.243, 8.04], [1.805, 2.356, 9.773], [5.835, 2.063, 13.654], [9.053, 0.789, 13.967], [0.431, 7.033, 13.391], [5.368, 9.921, 7.87], [7.689, 6.923, 10.895], [9.045, 0.552, 9.825], [10.255, 6.573, 10.644], [0.792, 3.009, 8.69], [7.914, 2.068, 6.416], [8.447, 5.785, 8.549], [2.76, 0.124, 5.676], [0.438, 2.083, 5.906], [8.853, 6.837, 9.798], [2.792, 8.955, 5.262], [1.57, 5.342, 12.041], [9.737, 9.512, 11.792], [0.868, 6.824, 11.828], [1.52, 8.116, 16.532], [1.909, 8.031, 11.401], [0.823, 3.657, 5.521], [6.278, 6.487, 11.536], [6.03, 1.089, 9.864], [8.998, 8.41, 9.336], [7.862, 2.537, 11.076], [1.565, 1.793, 11.289], [3.788, 9.513, 8.063], [1.086, 4.467, 7.972], [6.609, 2.054, 5.411], [2.963, 7.455, 6.093], [6.568, 5.041, 12.211], [4.731, 3.863, 5.786], [3.393, 4.476, 10.373], [4.754, 4.904, 9.6], [4.02, 1.155, 5.257], [2.879, 4.357, 11.898], [0.497, 9.826, 14.323], [5.651, 7.576, 12.544], [8.201, 5.135, 7.092], [9.337, 1.757, 5.663], [6.716, 5.608, 6.523], [10.46, 1.826, 11.613], [8.079, 3.522, 7.12], [2.84, 0.066, 7.295], [6.01, 0.874, 8.286], [5.816, 3.691, 9.815], [5.057, 2.26, 5.944], [9.622, 5.495, 6.322], [9.267, 2.015, 10.504], [6.276, 2.44, 10.732], [3.342, 8.028, 7.57], [1.396, 0.926, 5.216], [5.08, 5.308, 6.511], [2.093, 9.445, 10.577], [7.521, 4.598, 13.453], [7.493, 1.018, 7.607], [0.764, 9.616, 9.662], [3.93, 4.702, 13.03], [1.676, 6.366, 6.11], [5.271, 6.263, 10.287], [9.635, 9.901, 13.362], [9.846, 3.093, 9.438], [4.261, 6.503, 5.712], [3.414, 9.495, 9.654], [9.058, 4.529, 13.077], [0.707, 5.04, 6.459], [9.716, 9.623, 10.14], [0.707, 1.94, 7.488], [2.258, 2.879, 12.269], [5.08, 1.998, 7.556], [5.432, 2.236, 12.087], [9.067, 4.726, 22.246], [5.308, 10.118, 20.026], [9.182, 10.212, 20.197], [3.816, 2.139, 23.351], [7.316, 2.14, 23.353], [7.335, 10.294, 18.532], [5.565, 6.088, 23.726], [0.078, 7.944, 15.235], [2.05, 4.941, 20.256], [8.913, 0.402, 16.575], [9.961, 3.056, 15.524], [8.959, 9.114, 18.465], [0.312, 8.862, 21.97], [9.068, 3.284, 23.775], [3.815, 8.862, 21.966], [3.989, 2.273, 17.642], [7.756, 5.319, 17.779], [3.819, 6.14, 21.767], [5.794, 0.032, 16.583], [4.122, 7.785, 18.514], [7.31, 8.86, 21.968], [9.06, 9.974, 22.253], [7.313, 6.142, 21.767], [9.061, 0.84, 23.725], [2.072, 2.226, 19.47], [0.342, 5.852, 19.63], [5.563, 9.978, 22.256], [7.32, 3.611, 21.959], [2.064, 3.281, 23.769], [0.351, 1.006, 19.589], [2.202, 4.169, 15.656], [2.023, 3.182, 17.508], [0.352, 9.862, 18.269], [0.316, 6.142, 21.766], [5.568, 4.728, 22.244], [5.564, 0.843, 23.732], [0.312, 7.385, 23.356], [9.17, 2.217, 19.661], [3.814, 7.386, 23.356], [9.02, 8.3, 16.583], [9.06, 8.53, 23.78], [3.483, 4.732, 18.175], [7.548, 6.222, 19.59], [7.185, 5.72, 14.597], [5.556, 9.269, 18.206], [0.314, 2.138, 23.349], [2.063, 6.086, 23.722], [3.818, 3.61, 21.957], [2.064, 0.839, 23.722], [0.312, 0.891, 21.766], [5.518, 4.386, 16.348], [7.337, 1.396, 19.691], [7.31, 7.386, 23.357], [7.142, 2.626, 18.054], [0.001, 1.184, 15.642], [2.063, 9.973, 22.25], [3.762, 1.109, 19.602], [3.6, 6.112, 19.57], [1.793, 7.274, 19.411], [5.622, 5.277, 19.818], [2.036, 1.43, 15.993], [3.802, 9.624, 14.732], [3.821, 0.891, 21.768], [2.063, 8.529, 23.778], [2.158, 8.853, 18.264], [0.538, 4.61, 18.076], [7.311, 0.892, 21.769], [0.316, 3.611, 21.955], [5.561, 8.532, 23.784], [2.067, 4.725, 22.244], [9.064, 6.088, 23.724], [5.566, 3.286, 23.77], [9.726, 6.089, 15.625], [6.321, 0.561, 14.001], [5.421, 3.708, 18.17], [9.029, 4.911, 20.119], [6.463, 8.238, 15.642], [9.348, 7.355, 19.404], [7.524, 10.151, 15.333], [8.691, 8.786, 14.108], [7.791, 6.634, 16.208], [2.139, 10.19, 20.094], [6.943, 3.177, 14.012], [2.141, 0.294, 11.52], [3.617, 10.266, 17.89], [4.044, 4.587, 15.049], [9.139, 3.447, 17.705], [7.008, 7.782, 18.38], [4.524, 2.324, 14.616], [0.31, 1.945, 17.686], [0.252, 4.684, 14.273], [4.911, 8.036, 14.342], [5.429, 2.285, 19.89], [3.954, 0.736, 15.857], [3.966, 6.576, 15.098]]}, "structure_after_r2SCAN": {"cell_angstrom": [10.5, 10.5, 29.0], "elements": "O O Si O O O O O O Si Si O Si Si Si O O O Si O O O Si O O O Si Si O O Si O O O Si O Si O O Si O O O O O Si O Si O Si Si O O Si Si Si O O O O O Si O O O O Si Si O O O O Hf O O Hf Hf O O Hf O O O Hf O O O O O O O O O Hf O O O Hf Hf O O Hf O Hf O O Hf O Hf O Hf O O O Hf O Hf Hf O O O O O Hf Hf O Hf Hf Hf Hf O O O O O O Hf O O O O Hf O O O O Zr O O O Zr O Zr O O O O Zr Gd O O O Gd Zr O Zr O", "tags": "01111011100000101111101111100001011011100010001001100011011011101101010121122121111122211211222211222111122221212111122222112112111111221122222211111111111111111111111", "positions_angstrom": [[4.499, 5.243, 8.04], [1.813, 2.354, 9.76], [5.806, 2.122, 13.609], [8.966, 0.824, 13.803], [0.359, 7.086, 13.3], [5.368, 9.921, 7.87], [7.684, 6.991, 10.837], [9.059, 0.591, 9.772], [10.25, 6.615, 10.575], [0.792, 3.009, 8.69], [7.914, 2.068, 6.416], [8.447, 5.785, 8.549], [2.76, 0.124, 5.676], [0.438, 2.083, 5.906], [8.845, 6.875, 9.744], [2.792, 8.955, 5.262], [1.556, 5.385, 11.988], [9.668, 9.481, 11.694], [0.848, 6.863, 11.76], [1.407, 8.085, 16.358], [1.904, 8.057, 11.361], [0.823, 3.657, 5.521], [6.271, 6.545, 11.467], [6.034, 1.102, 9.86], [8.994, 8.435, 9.235], [7.86, 2.548, 11.061], [1.568, 1.814, 11.28], [3.788, 9.513, 8.063], [1.086, 4.467, 7.972], [6.609, 2.054, 5.411], [2.963, 7.455, 6.093], [6.538, 5.083, 12.117], [4.731, 3.863, 5.786], [3.404, 4.477, 10.364], [4.758, 4.92, 9.59], [4.02, 1.155, 5.257], [2.868, 4.395, 11.88], [0.352, 9.818, 14.207], [5.656, 7.627, 12.482], [8.201, 5.135, 7.092], [9.337, 1.757, 5.663], [6.716, 5.608, 6.523], [10.461, 1.849, 11.596], [8.079, 3.522, 7.12], [2.84, 0.066, 7.295], [6.01, 0.874, 8.286], [5.836, 3.718, 9.776], [5.057, 2.26, 5.944], [9.622, 5.495, 6.322], [9.266, 2.038, 10.489], [6.278, 2.47, 10.703], [3.342, 8.028, 7.57], [1.396, 0.926, 5.216], [5.08, 5.308, 6.511], [2.084, 9.474, 10.554], [7.456, 4.678, 13.393], [7.493, 1.018, 7.607], [0.766, 9.639, 9.62], [3.908, 4.764, 13.014], [1.676, 6.366, 6.11], [5.251, 6.307, 10.237], [9.477, 9.902, 13.242], [9.85, 3.121, 9.432], [4.261, 6.503, 5.712], [3.416, 9.52, 9.65], [8.995, 4.619, 13.031], [0.707, 5.04, 6.459], [9.704, 9.643, 10.053], [0.707, 1.94, 7.488], [2.242, 2.918, 12.254], [5.08, 1.998, 7.556], [5.408, 2.299, 12.044], [8.972, 4.556, 22.044], [5.324, 9.996, 19.775], [9.02, 10.048, 20.032], [3.72, 1.969, 23.149], [7.22, 1.97, 23.151], [7.3, 10.072, 18.193], [5.47, 5.918, 23.524], [-0.066, 7.97, 15.114], [1.966, 4.778, 20.064], [8.79, 0.696, 16.399], [9.991, 3.042, 15.333], [8.89, 8.87, 18.428], [0.216, 8.693, 21.768], [8.973, 3.114, 23.573], [3.72, 8.692, 21.765], [3.861, 2.144, 17.501], [7.737, 5.167, 17.617], [3.724, 5.97, 21.565], [5.674, 0.097, 16.471], [4.032, 7.672, 18.378], [7.215, 8.691, 21.766], [8.965, 9.805, 22.051], [7.218, 5.972, 21.565], [8.966, 0.67, 23.523], [1.978, 2.044, 19.327], [0.25, 5.642, 19.45], [5.468, 9.808, 22.054], [7.225, 3.442, 21.757], [1.969, 3.111, 23.567], [0.254, 0.863, 19.391], [2.157, 4.128, 15.575], [1.924, 3.074, 17.353], [0.233, 9.692, 18.153], [0.221, 5.972, 21.564], [5.473, 4.558, 22.042], [5.469, 0.673, 23.53], [0.217, 7.215, 23.154], [9.034, 1.962, 19.417], [3.719, 7.216, 23.154], [8.895, 8.388, 16.451], [8.964, 8.36, 23.578], [3.393, 4.616, 18.002], [7.461, 5.994, 19.432], [7.041, 5.82, 14.504], [5.49, 9.103, 17.907], [0.219, 1.969, 23.148], [1.968, 5.916, 23.52], [3.723, 3.44, 21.755], [1.969, 0.67, 23.521], [0.216, 0.721, 21.564], [5.496, 4.367, 16.304], [7.178, 1.124, 19.468], [7.215, 7.216, 23.155], [6.973, 2.426, 17.917], [-0.043, 1.169, 15.413], [1.968, 9.803, 22.049], [3.672, 0.932, 19.415], [3.489, 5.985, 19.39], [1.68, 7.07, 19.146], [5.523, 5.101, 19.652], [1.967, 1.412, 15.75], [3.781, 9.596, 14.558], [3.726, 0.721, 21.566], [1.968, 8.359, 23.576], [2.082, 8.713, 18.108], [0.415, 4.421, 17.9], [7.216, 0.722, 21.567], [0.221, 3.441, 21.753], [5.466, 8.363, 23.583], [1.972, 4.555, 22.042], [8.969, 5.918, 23.522], [5.471, 3.116, 23.568], [9.614, 6.132, 15.536], [6.278, 0.618, 13.958], [5.3, 3.547, 18.073], [8.944, 4.701, 19.952], [6.294, 8.257, 15.788], [9.262, 7.118, 19.278], [7.445, 10.222, 15.343], [8.511, 8.822, 14.007], [7.694, 6.605, 16.176], [2.072, 10.0, 19.9], [6.902, 3.252, 13.968], [2.128, 0.311, 11.514], [3.532, 10.115, 17.685], [3.997, 4.603, 15.036], [8.991, 3.178, 17.462], [6.937, 7.583, 18.285], [4.476, 2.377, 14.542], [0.305, 1.778, 17.5], [0.254, 4.738, 14.184], [4.895, 8.007, 14.284], [5.309, 2.108, 19.746], [3.87, 0.72, 15.68], [3.883, 6.591, 15.056]]}, "run_times": ["melt and quench of 2 cells with the learned potential PET-MAD, 64 runs (167 atoms): 2,199 to 8,080 s each on 4 vCPUs (AMD EPYC, Intel Xeon).", "r²SCAN relaxation in VASP, 128 runs (167 atoms): 835 to 5,429 s each on 16 vCPUs (AMD EPYC, Intel Xeon).", "HSE06 single point in VASP, 4 runs (167 atoms): 1,705 to 3,071 s each on 16 vCPUs (AMD EPYC, Intel Xeon)."]}